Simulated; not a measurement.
{"formula": "Cr8Mn", "space_group": "I4/mmm", "property": "plasma frequency and Fermi velocity", "method": {"name": "r²SCAN", "program": "The DFT code and BoltzTraP2 26.3.1", "known_error": "In our tests on 28 metals, its plasma frequencies missed the measured ones by 13% in the median and were mostly too high, most of all in the magnets Fe and FeSn, at 1.7 and 2.6 times the measured."}, "notes": ["BoltzTraP2 interpolated the bands from 250 irreducible k-points. The sums over the Fermi surface are at 300 K, without spin–orbit coupling. The plasma frequency is Drude's, unscreened. All electrons are taken to have one mean free path λ, which isn't calculated. Correlations that make electrons heavier are left out.", "These are the figures of the magnetic order that is given, and can change much with that order.", "The remaining notes are on the crystal's structure and ground state.", "r²SCAN puts the magnetic metals Cr, Fe and Co too low in energy beside many of their compounds, so one that has been made can seem unstable, most of all where that element is among its competing phases.", "r²SCAN can give a metal moments that are too large, or that the real one lacks, and can choose the wrong order.", "r²SCAN's large moments on Cr made several metals' volumes over 5% too large in our tests."], "values": {"plasma_frequency_eV": 2.32, "rms_fermi_velocity_1e5_m_per_s": 2.7, "resistivity_times_mean_free_path_1e-16_ohm_m2": 26.2, "lowest_plasma_frequency_eV": 2.16, "highest_plasma_frequency_eV": 2.4, "resistivity_times_mean_free_path_along_best_axis_1e-16_ohm_m2": 24.6, "resistivity_times_mean_free_path_along_worst_axis_1e-16_ohm_m2": 30.0}, "structure": {"cell": {"a": 8.919, "c": 2.971}, "sites": [["Cr", "8h", 0.3325, 0.3325, 0], ["Cr", "8i", 0.3332, 0, 0], ["Mn", "2a", 0, 0, 0]], "relaxed_in": "r²SCAN", "starting_structure": "a calculated one from the Alexandria database"}, "ground_state": {"method": "r²SCAN", "program": "dft", "energy_above_hull_meV_per_atom": 18, "magnetic_order": "antiferromagnetic"}, "notes_on_the_results": {"notes": ["The plasma frequency is 2.40 eV in the ab plane and 2.16 along c, with a root mean square of 2.32. On their own k-mesh, these sums have 0.37 states per eV and atom at the Fermi level.", "The resistivity times λ is 24.6 × 10⁻¹⁶ Ω m² in the ab plane and 30.0 along c, with a harmonic mean of 26.2."]}, "run_times": {"this_property": ["r²SCAN single point with band energies, 5 runs (18 atoms, 352 k-points, spin-polarised): from 23 s (bands at 50 k-points) to 74 s (bands at 320 k-points) on 16 vCPUs (AMD EPYC), summing to 4.1 min.", "BoltzTraP2, band interpolation and Boltzmann transport, 3 runs (18 atoms, 24 bands): from 4 s (50 irreducible k-points) to 6 s (250 irreducible k-points) on 4 vCPUs (AMD EPYC), summing to 14 s.", "Together these used 67 vCPU-minutes."]}}